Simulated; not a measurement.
{"formula": "Sc3Au4Ga2", "space_group": "C2/m", "property": "orbital make-up of the electronic states", "method": {"name": "r²SCAN, with Löwdin's projections of the states", "program": "our DFT code", "known_error": "In our tests on 61 crystals, our DFT code and VASP agreed within 0.05 eV on a centre and 1 point on a share nine times in ten, but another choice of orbitals often changes a share by 10 to 60% of itself, and typically moves a centre by 0.1 eV, or by 0.3 for an early metal's d and 0.7 for a metal's p."}, "notes": ["Our DFT code projects the states on free atoms' orbitals, made orthogonal by Löwdin's method, and our own script averages over energy, so counts and shares are approximate.", "A shell's centre is the mean energy of the middle 80% of its filled states, over all its element's atoms, and its marks are the means around their 10% and 90% points. Its count includes its share of the bonds, so a formally empty shell has one too.", "Energies are from the Fermi level, and states are counted down to −12 eV, or −17 for Sc 3d, Ga 4s and Ga 4p. A shell may have gaps between its marks, so its centre is a mean and needn't be a level. Weight in a distant band can pull a mark far out, and the centre too.", "Densities of states are of both spins, and are converged to about 5%, except beside narrow peaks and in dips. Those at the Fermi level are averaged over about 0.1 eV, so beside a steep edge they take in its tail.", "The rest of the states lies in shells that aren't named, such as most elements' outer s, or in no orbital, as between the atoms. Most metals' empty p shells aren't projected on, so their neighbours' counts and shares take in part of that weight.", "The d shell of Sc is wide enough to take in part of the neighbours' states, so its weight in the filled states and at the Fermi level can be too high.", "These states are calculated without spin–orbit coupling, which would split Au 5d."], "structure": {"cell": {"a": 10.084, "b": 4.461, "c": 8.407, "beta": 118.93}, "sites": [["Sc", "2a", 0, 0, 0], ["Sc", "4i", 0.3409, 0, 0.3216], ["Au", "4i", 0.0698, 0, 0.3941], ["Au", "4i", 0.2838, 0, 0.9336], ["Ga", "4i", 0.3727, 0, 0.7013]], "relaxed_in": "r²SCAN", "starting_structure": "a calculated one from the Alexandria database"}, "values": {"filled_shells": {"Sc 3d": {"electrons_per_atom": 1.8, "centre_eV": -2.35, "lower_mark_eV": -6.3, "upper_mark_eV": -0.3}, "Au 5d": {"electrons_per_atom": 9.5, "centre_eV": -5.23, "lower_mark_eV": -6.4, "upper_mark_eV": -3.8}, "Ga 4s": {"electrons_per_atom": 1.3, "centre_eV": -6.96, "lower_mark_eV": -9.2, "upper_mark_eV": -2.2}, "Ga 4p": {"electrons_per_atom": 2.7, "centre_eV": -3.2, "lower_mark_eV": -6.7, "upper_mark_eV": -0.6}}, "states_at_the_fermi_level_per_eV_per_atom": 0.42, "mean_states_per_eV_per_atom_in_ranges_from_the_fermi_level": {"−1.5 to 0 eV": 0.48, "−0.3 to 0 eV": 0.4, "0 to 0.3 eV": 0.44, "0 to 1.5 eV": 0.63}, "shares_at_the_fermi_level_percent": {"Sc 3d": 54, "Ga 4p": 20, "Au 5d": 8, "Ga 4s": 1, "the rest": 17}, "states_at_the_fermi_level_per_eV_per_atom_of_its_element": {"Sc 3d": 0.67, "Au 5d": 0.077, "Ga 4s": 0.021, "Ga 4p": 0.37}}, "ground_state": {"method": "r²SCAN", "program": "our DFT code", "energy_above_hull_meV_per_atom": 52, "magnetic_order": "none"}, "notes_on_the_results": {"notes": ["Within 1.5 eV of the Fermi level the density of states, per eV and atom and averaged over about 0.1 eV, is highest (0.98) at +0.65 eV. It stays above half of that from +0.23 to +1.03 eV. Within 1.5 eV of the Fermi level it is lowest (0.38) at the lower end of that range."]}, "run_times": {"this_property": ["Our DFT code, r²SCAN single point with density of states (9 atoms, 9×9×9 k-mesh, 17×17×17 k-mesh for the density of states): 97 s on 16 vCPUs (AMD EPYC)."]}}